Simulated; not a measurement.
{"formula": "Rb4NaTl3I8", "space_group": "R-3m", "property": "Bader charges", "method": {"name": "r²SCAN+rVV10, with Bader's analysis of the density", "program": "our DFT code", "known_error": "In our tests on over 100 crystals, our DFT code's and VASP's mean charges of an element differed by 0.01 e in the median, and by about 0.3 e at most, in perchlorates, where our DFT code's match a calculation with all the electrons."}, "notes": ["Sites are numbered by element in the order of the structure's list, and are given only where an element's atoms differ by 0.05 e or more.", "A Bader charge is not an oxidation state: in a salt it's usually smaller, and in an alloy it also counts how the atoms share the space.", "Our own script averages the atoms' charges, and gives any maximum of the density on a bond between two like atoms of a non-metal or metalloid to those atoms.", "The values leave out spin–orbit coupling.", "The remaining notes are on the crystal's structure and ground state.", "Without spin–orbit coupling, the gap in r²SCAN+rVV10 of a halide of Tl or Pb is typically about 10% too narrow.", "With spin–orbit coupling a gap in r²SCAN+rVV10 is usually too narrow, so it needn't be nearer the real one than the gap without."], "values": {"mean_charges_e": {"Rb": 0.82, "Na": 0.88, "Tl": 0.59, "I": -0.74}, "charges_of_unlike_sites_e": {"I1": -0.7, "I2": -0.75}, "mean_basin_volumes_Å3": {"Rb": 30.3, "Na": 11.4, "Tl": 34.1, "I": 58.5}}, "structure": {"cell": {"a": 10.005, "c": 24.51}, "sites": [["Rb", "3a", 0, 0, 0], ["Rb", "9e", 0.5, 0, 0], ["Na", "3b", 0, 0, 0.5], ["Tl", "9d", 0.5, 0, 0.5], ["I", "6c", 0, 0, 0.2463], ["I", "18h", 0.1604, 0.8396, 0.5766]], "relaxed_in": "r²SCAN+rVV10", "starting_structure": "a calculated one from the Alexandria database"}, "ground_state": {"method": "r²SCAN+rVV10", "program": "our DFT code", "energy_above_hull_meV_per_atom": 22, "magnetic_order": "none"}, "run_times": {"this_property": ["Our DFT code, r²SCAN+rVV10 single point with Bader charges (16 atoms, 4×4×4 k-mesh): 74 s on 4 vCPUs (Intel Xeon)."]}}